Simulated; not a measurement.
{"material": "amorphous Si₅₉Ba₂₈Mg₁₃ oxynitride with 43% N", "nominal_atomic_percent": {"Ba": 12.13, "Mg": 5.63, "N": 24.37, "O": 32.31, "Si": 25.56}, "how_its_cells_were_made": "The learned potential PET-MAD-S 1.6 cooled 6 melts of about 98 atoms (starting temperature 3700 to 4200 K) at 81 to 93 K/ps, with its pressure corrected to DFT's, to 45% of their starting temperature, and then to 300 K in a few ps. VASP, in r²SCAN+rVV10 without spin, then relaxed each glass's atoms and volume at 0 K. Springs kept the hot anions from pairing. So fast a quench leaves more disorder than a real glass has, and the composition may really crystallise or unmix.", "cell": "Number 1 of 5. One cell's values scatter about the glass's.", "atoms_in_the_cell": {"Ba": 12, "Mg": 6, "N": 24, "O": 32, "Si": 25}, "structure": {"method": "A learned potential's quench, last relaxed in r²SCAN+rVV10 by our DFT code.", "cubic_cell_side_angstrom": 11.291, "positions_angstrom": {"Ba": [[5.39, 7.43, 11.2], [7.71, 5.98, 8.92], [0.79, 0.35, 7.31], [0.63, 1.42, 0.56], [4.14, 6.08, 6.89], [8.39, 3.68, 6.25], [2.9, 9.78, 1.79], [4.68, 2.48, 1.48], [9.1, 2.2, 9.83], [0.31, 3.59, 3.72], [5.61, 10.35, 4.36], [9.85, 8.43, 7.09]], "Mg": [[3.47, 8.81, 8.62], [9.12, 9.59, 10.2], [3.35, 1.22, 9.8], [8.03, 2.55, 3.04], [0.67, 5.65, 7.1], [8.87, 9.82, 4.23]], "N": [[5.78, 6.67, 4.88], [5.9, 1.47, 6.74], [7.05, 3.48, 8.54], [2.16, 10.83, 4.55], [10.69, 6.17, 4.65], [1.88, 2.23, 5.39], [5.72, 8.25, 2.49], [8.03, 11.16, 5.6], [9.99, 7.56, 10.62], [1.68, 8.54, 9.61], [1.09, 5.82, 10.46], [10.52, 10.73, 5.13], [3.72, 8.46, 4.21], [9.77, 5.99, 1.88], [9.42, 11.0, 0.63], [9.72, 4.82, 10.59], [8.32, 7.73, 3.85], [5.36, 1.39, 9.75], [0.97, 8.65, 4.59], [1.89, 4.19, 7.56], [7.74, 10.1, 2.62], [2.33, 3.16, 10.46], [5.13, 9.75, 9.6], [2.8, 7.4, 0.75]], "O": [[7.21, 1.34, 1.77], [2.84, 9.22, 6.78], [9.29, 3.3, 1.7], [7.84, 8.96, 8.9], [3.53, 6.8, 9.49], [8.08, 6.51, 6.41], [0.21, 2.42, 9.05], [0.17, 10.7, 2.64], [1.53, 6.33, 3.04], [7.53, 0.68, 8.37], [9.87, 1.59, 6.79], [10.57, 6.18, 8.34], [2.72, 4.75, 1.25], [9.43, 1.94, 4.26], [1.8, 11.26, 9.84], [10.25, 8.56, 1.91], [0.33, 3.99, 1.01], [6.22, 10.01, 7.07], [2.75, 1.98, 8.04], [7.94, 7.8, 1.03], [6.9, 10.75, 11.29], [0.56, 9.97, 0.34], [4.3, 1.36, 4.42], [4.14, 6.09, 2.81], [1.78, 6.41, 5.73], [2.3, 1.62, 2.72], [6.41, 2.87, 4.39], [4.27, 0.14, 0.37], [10.75, 10.15, 9.17], [5.71, 7.63, 8.2], [4.22, 3.4, 6.1], [8.19, 5.27, 4.09]], "Si": [[7.82, 11.18, 1.32], [7.37, 8.45, 2.47], [2.23, 7.16, 10.42], [5.47, 11.15, 10.53], [1.65, 3.12, 8.89], [9.97, 4.53, 0.93], [10.7, 6.11, 10.0], [6.27, 9.11, 8.47], [9.48, 0.79, 5.44], [9.56, 7.41, 0.93], [0.91, 6.92, 4.46], [1.63, 4.45, 0.04], [2.77, 6.25, 1.96], [6.3, 1.99, 8.46], [2.59, 9.15, 5.19], [2.61, 1.21, 4.27], [4.86, 7.35, 3.65], [9.41, 6.3, 3.56], [10.59, 10.06, 1.39], [0.53, 10.26, 4.21], [0.87, 9.91, 9.99], [7.03, 0.15, 6.9], [7.4, 6.59, 4.94], [2.69, 2.99, 6.65], [5.28, 2.33, 5.4]]}}, "density": {"method": "The volume that VASP's r²SCAN+rVV10 gave after the learned potential's quench.", "known_error": "It was 4% from the measured density (root mean square) in 45 oxide glasses and dense films.", "g_per_cm3": 3.86}, "thermal_conductivity": {"method": "Calculated by the harmonic theory of Allen and Feldman, in r²SCAN+rVV10 without spin, by our plane-wave PAW DFT code. That relaxed the cell's atoms again at its volume, to 0.003 eV/Å, and found its force constants by perturbation theory, at 500 eV and Γ. They were interpolated to 4×4×4 wavevectors, with the long-ranged forces of the Born charges. A mode's diffusivity sums its couplings to the others by the heat flux, and we gave that sum's delta function a Gaussian's standard deviation of 1.3 meV, which is four spacings of the lower half of the modes. The modes have Bose–Einstein statistics, and the structure is frozen at every temperature. Anharmonicity, the long free paths of sound waves, any electrons' heat and a film's interfaces are left out.", "known_error": "It usually reads low, and it failed its check on films. For about 55 bulk oxide glasses at room temperature, it gave a median 0.8 of the measured value, and 0.65 to 1.1 for eight in ten. About a quarter of those were measured as diffusivities, which we multiplied by our own heat capacities. For 19 oxide and nitride films the median was 0.8 too, but that range was 0.5 to 1.6, and it predicted the changes between one laboratory's films no better than assuming none. In–Zn and In–Ga–Zn oxides read 0.45 to 0.75, and no oxide of Hf or Zr could be checked. Other temperatures are nearly unchecked, and the cold values can be much lower still, as Si₃N₄'s was at 100 K.", "at_300_k_w_per_m_k": 0.686, "along_x_y_and_z_at_300_k_w_per_m_k": [0.789, 0.557, 0.712], "by_temperature_w_per_m_k": {"100 K": 0.348, "150 K": 0.48, "200 K": 0.572, "250 K": 0.637, "300 K": 0.686, "400 K": 0.75, "500 K": 0.789, "600 K": 0.813}}, "dielectric_response": {"method": "Perturbation theory in r²SCAN+rVV10 by our DFT code, on a shifted 2×2×2 mesh, with the ions' part from the harmonic modes at Γ. One soft mode can dominate that part in a cell.", "known_error": "These weren't themselves checked against measurements. In 356 oxide cells both constants were a median 2% above those of a method in VASP, whose static constant erred by about 25% against measured oxides. That one was 1.6 to 1.8 times too high for five of nine films with much La or Zr, and only 0.4 to 0.6 of the four highest measured constants, those of Nb₂O₅, SrTa₂O₆, LaLuO₃ and a bismuth borate.", "electronic_dielectric_constant": 3.35, "static_dielectric_constant": 11.9, "mean_born_charges_e": {"Ba": 2.67, "Mg": 2.04, "N": -2.33, "O": -1.99, "Si": 3.02}}, "notes_on_the_results": {"remarks": ["One melt gave no relaxation. The relaxation stalled."]}, "run_times": ["r²SCAN+rVV10 relaxation, perturbation theory with a field and Allen–Feldman sums in our DFT code (99 atoms): 444 s on 16 vCPUs (AMD EPYC)."]}